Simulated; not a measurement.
{"formula": "Ca2Si5N8", "space_group": "P2_1", "property": "effective masses", "method": {"name": "r²SCAN without spin–orbit coupling or phonons, as the bare bands' conductivity masses, averaged over each edge's carriers at 300 K", "program": "The DFT code and BoltzTraP2 26.3.1", "known_error": "In our tests against HSE06 with spin–orbit coupling, r²SCAN's mean masses were 8% off for the electrons of 12 semiconductors and 13% off for the holes of nine, which were mostly too light."}, "notes": ["A carrier's mass is the harmonic mean over directions.", "The distance to the next band is the least at one k-point, among the states within 0.1 eV of the edge.", "Coordinates of k are in the reciprocal axes of the conventional cell.", "The remaining notes are on the crystal's structure and ground state.", "The gap in r²SCAN is typically 20 to 30% too narrow, by our tests."], "structure": {"cell": {"a": 5.67, "b": 9.284, "c": 6.689, "beta": 91.19}, "sites": [["Ca", "2a", 0.2203, 0, 0.3962], ["Ca", "2a", 0.266, 0.3691, 0.3975], ["Si", "2a", 0.0039, 0.6923, 0.1588], ["Si", "2a", 0.2436, 0.4684, 0.9031], ["Si", "2a", 0.2565, 0.6955, 0.5604], ["Si", "2a", 0.2582, 0.9122, 0.9228], ["Si", "2a", 0.4923, 0.1848, 0.8165], ["N", "2a", 0.0075, 0.3562, 0.9729], ["N", "2a", 0.0198, 0.7314, 0.4042], ["N", "2a", 0.1915, 0.5365, 0.6752], ["N", "2a", 0.2491, 0.101, 0.9238], ["N", "2a", 0.2559, 0.5955, 0.0935], ["N", "2a", 0.3013, 0.8524, 0.6915], ["N", "2a", 0.4831, 0.1739, 0.5644], ["N", "2a", 0.4921, 0.8655, 0.0926]], "relaxed_in": "r²SCAN", "starting_structure": "a calculated one from the Open Quantum Materials Database"}, "values": {"electron_mass_mₑ": 0.92, "electron_masses_by_direction_mₑ": {"at 12° from [101]": 0.84, "at 3° from [10−1]": 0.94, "along b": 0.97}, "electron_density_of_states_mass_mₑ": 0.85, "effective_density_of_conduction_states_at_300_K_per_cm3": 2e+19, "conduction_bottom_at": "Γ", "distance_to_the_next_conduction_band_eV": 0.22, "hole_mass_mₑ": 2.8, "hole_masses_by_direction_mₑ": {"at 17° from [10−1]": 1.4, "along b": 5.4, "at 23° from the normal to the bc plane": 6.4}, "hole_density_of_states_mass_mₑ": 5.0, "effective_density_of_valence_states_at_300_K_per_cm3": 2.8e+20, "valence_top_at": "near k = (0.3, 0.01, −0.17)", "distance_to_the_next_valence_band_eV": 0.0}, "ground_state": {"method": "r²SCAN", "program": "dft", "energy_above_hull_meV_per_atom": 25, "magnetic_order": "none"}, "notes_on_the_results": {"notes": ["The remaining notes are on the crystal's structure and ground state.", "The crystal lies 25 meV per atom above another structure of this formula, one from the Materials Project in space group Cc."]}, "run_times": {"this_property": ["r²SCAN single point with band energies, 5 runs (30 atoms, 36 k-points): from 17 s (bands at 52 k-points) to 51 s (bands at 320 k-points) on 16 vCPUs (AMD EPYC), summing to 3.4 min.", "r²SCAN single point with band energies (30 atoms, 36 k-points, bands at 1 k-point): 21 s on 4 vCPUs (AMD EPYC).", "BoltzTraP2, band interpolation and Boltzmann transport (30 atoms, 8 bands, 553 irreducible k-points): 8 s on 4 vCPUs (AMD EPYC).", "Together these used 56 vCPU-minutes."]}}